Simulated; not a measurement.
{"formula": "V3SiN", "space_group": "Cmcm", "property": "relaxed structure and formation energy", "method": {"name": "r²SCAN", "program": "dft", "known_error": "On compounds other than oxides and halides in our tests, it missed measured formation enthalpies by 0.06 eV per atom and volumes by 1.6% on average. Its competing phases and elements may have used any of our builds. Put on one zero, their energies agreed within 0.13 meV per atom in nine of ten, but about one magnetic run in fifty ended in another state."}, "notes": ["A learned potential took the relaxation's first steps, and DFT finished it. No distortion of lower symmetry was looked for, except any that an order of spins or orbitals brings, so the crystal may be unstable against one.", "The hull is built from a list of measured and predicted phases of these elements, in the same method. Most of those were relaxed by a learned potential and then loosely by DFT, which in a few left the potential's cell as it was.", "In our tests the cohesive energies of 22 transition metals missed by 0.4 eV per atom on average, and a compound carries its elements' errors in proportion.", "The states at the Fermi level are averaged over about 0.1 eV.", "A label such as V1 counts that element's sites, in the structure's order.", "The formation energy is relative to bcc V, diamond Si and N₂ molecules.", "Our list of phases has no other structure of this formula, so none was compared."], "structure": {"cell": {"a": 3.006, "b": 9.785, "c": 7.646}, "sites": [["V", "4c", 0, 0.0469, 0.25], ["V", "8f", 0, 0.3673, 0.0455], ["Si", "4c", 0, 0.746, 0.25], ["N", "4a", 0, 0, 0]], "relaxed_in": "r²SCAN", "before_relaxation": {"source": "a calculated one, made by putting other elements into a structure from the Materials Project or the Crystallography Open Database and relaxing it with the learned potential PET-OMat", "space_group": "Cmcm", "cell": {"a": 2.984, "b": 10.018, "c": 7.673}, "sites": [["V", "4c", 0, 0.0449, 0.25], ["V", "8f", 0, 0.3691, 0.0476], ["Si", "4c", 0, 0.7432, 0.25], ["N", "4a", 0, 0, 0]]}}, "values": {"formation_energy_eV_per_atom": -0.903, "energy_above_hull_meV_per_atom": 31, "cohesive_energy_eV_per_atom": 5.6, "band_gap_eV": 0.0, "states_at_fermi_level_per_eV_per_atom": 0.54, "unenhanced_sommerfeld_coefficient_mJ_per_K2_per_mol_of_atoms": 1.28, "density_g_per_cm3": 5.76, "volume_Å3_per_atom": 11.24, "magnetic_order": "none", "dimensions_of_bonding": 3, "is_polar": false, "nearest_neighbours_Å": {"V–N": 1.97, "V–Si": 2.46}, "neighbours": {"V1": "2 N at 1.97 Å (153° apart), 3 Si (2 at 2.46 and 1 at 2.94 Å) and 10 V (4 at 2.79, 4 at 2.84 and 2 at 3.01 Å)", "V2": "2 N at 2.02 Å (96° apart), 3 Si (2 at 2.47 and 1 at 2.52 Å) and 10 V at 2.69 to 3.13 Å", "Si": "9 V (8 at 2.46 to 2.52 and 1 at 2.94 Å)", "N": "6 V (2 at 1.97 and 4 at 2.02 Å) [NV₆ octahedron, angles 84 to 96°]"}, "shortest_distances_of_other_pairs_Å": {"Si–Si": 3.01}, "lowest_mixture_of_other_formulas": [{"formula": "V10Si6N", "space_group": "P-31m", "share_of_atoms": 0.567, "formation_energy_eV_per_atom": -0.751, "structure_is_by_analogy": true}, {"formula": "V2N", "space_group": "P-31m", "share_of_atoms": 0.3, "formation_energy_eV_per_atom": -1.094, "structure_is_from": "the Materials Project"}, {"formula": "VN", "space_group": "P-6m2", "share_of_atoms": 0.133, "formation_energy_eV_per_atom": -1.355, "structure_is_from": "the Materials Project"}], "energy_above_that_mixture_meV_per_atom": 31}, "notes_on_the_results": {"notes": ["The relaxed crystal is itself among the listed phases, one built by analogy with a form of V₃GeN.", "No lower state came from starting with parallel or opposed spins."]}, "run_times": {"relaxation_and_ground_state": ["The learned potential PET-OMat, first guess at the structure, which DFT may not use (10 atoms): 13 s on 4 vCPUs (AMD EPYC).", "r²SCAN single point, 11 runs (10 atoms): from 8 s (288 k-points, light settings) to 27 s (288 k-points, spin-polarised, light settings) on 4 vCPUs (AMD EPYC), summing to 3.7 min.", "r²SCAN single point, 6 runs (spin-polarised, light settings): from 10 s to 19 s (both of those: 20 atoms, 144 k-points) on 16 vCPUs (AMD EPYC), summing to 81 s.", "r²SCAN relaxation (10 atoms, 432 k-points, 8 steps): 14 s on 16 vCPUs (AMD EPYC).", "r²SCAN single point with band energies (10 atoms, 432 k-points, bands at 318 k-points): 8 s on 16 vCPUs (AMD EPYC).", "Together these used 43 vCPU-minutes."]}}